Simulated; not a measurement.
{"formula": "MgPd3Al2", "space_group": "P4/mmm", "property": "surface energy and work function", "of": {"face": "(0 0 1)", "terminations": ["Pd, with Al at 1.43 Å beneath it as cut", "Mg, with Pd at 1.82 Å beneath it as cut"]}, "method": {"name": "r²SCAN on a slab", "program": "dft", "known_error": "In our r²SCAN tests, work functions were 0.2 eV too low on average and up to 0.7 (37 faces of 16 crystals), and five elements' mean surface energies within 21% of measurement; compounds' are untested."}, "notes": ["The surface stress is rough: in our test on one face of a metal, it went from 0.8 to 1.9 N/m with the mesh and the thickness.", "The cut breaks 43.3 Mg–Pd (2.81 Å) bonds per nm², for the two new faces together.", "The slab's two sides differ, so its energy and stress are their means, and any pair of numbers is in the order of the terminations.", "The slab is bare and stoichiometric. A learned potential (PET-OMat) chose its cut and starting positions, from which r²SCAN relaxed it, with its middle held. A reconstruction may have been missed, and no other thickness was tried."], "structure": {"cell": {"a": 3.039, "c": 9.612}, "sites": [["Mg", "1a", 0, 0, 0], ["Pd", "1d", 0.5, 0.5, 0.5], ["Pd", "2h", 0.5, 0.5, 0.189], ["Al", "2g", 0, 0, 0.3375]], "relaxed_in": "r²SCAN", "starting_structure": "a calculated one from the Alexandria database", "slab": {"atoms": 12, "thickness_A": 19.2, "surface_cell": {"a": 3.04, "b": 3.04, "gamma": 90.0}}}, "values": {"mean_surface_energy_J_per_m2": 1.54, "work_function_eV": [4.83, 3.64], "mean_tensile_surface_stress_averaged_over_directions_N_per_m": 1.2, "outer_atoms_move_out_from_slab_middle_A": [{"Pd": -0.04}, {"Mg": -0.1}]}, "ground_state": {"method": "r²SCAN", "program": "dft", "energy_above_hull_meV_per_atom": 3, "magnetic_order": "none"}, "notes_on_the_results": {"notes": ["Another cut of this face gives 1.49 J/m²."]}, "run_times": {"this_property": ["The learned potential PET-OMat, first guess at the structure, which DFT may not use (6 atoms): 8 s on 4 vCPUs (AMD EPYC).", "The learned potential PET-OMat, screening and relaxations of candidate slabs, 4 runs (at most 112 atoms): from 28 s (1 face) to 2.5 min (13 faces) on 16 vCPUs (AMD EPYC), summing to 4.4 min.", "r²SCAN relaxation in a fixed cell, 6 runs (cell with vacuum): from 22 s (12 atoms, 144 k-points, 4 steps) to 85 s (60 atoms, 24 k-points, 5 steps) on 16 vCPUs (Intel Xeon), summing to 5.5 min.", "r²SCAN single point, 8 runs: from 12 s (12 atoms, 1,134 k-points) to 2.4 min (30 atoms, 108 k-points, cell with vacuum) on 16 vCPUs (Intel Xeon), summing to 7.4 min.", "r²SCAN single point, 4 runs: from 19 s (6 atoms, 2,268 k-points) to 37 s (12 atoms, 324 k-points, cell with vacuum) on 4 vCPUs (Intel Xeon), summing to 2.0 min.", "Together these used 4.7 vCPU-hours.", "These runs were for 6 cuts of its faces together."]}}